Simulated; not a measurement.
{"formula": "K2Pd(CN)4", "space_group": "P2_1/c", "property": "electric field gradients and quadrupole couplings", "method": {"name": "r²SCAN", "program": "dft", "known_error": "In our tests on 74 crystals, 83 quadrupole couplings of various elements lay typically 10% from the measured ones, and within 25% four times in five, though small ones can be far off."}, "notes": ["The gradients are for atoms at rest. Vzz is the tensor's principal value of largest size. A coupling is the size of eQVzz/h, for the isotope's tabulated quadrupole moment Q (Stone, IAEA, INDC(NDS)-0833, 2021). A site's number counts its element's sites in the structure's order.", "The remaining notes are on the crystal's structure and ground state.", "The gap in r²SCAN is typically 20 to 30% too narrow, by our tests."], "structure": {"cell": {"a": 4.304, "b": 7.831, "c": 13.279, "beta": 93.23}, "sites": [["K", "4e", 0.2791, 0.0468, 0.6551], ["Pd", "2a", 0, 0, 0], ["C", "4e", 0.157, 0.221, 0.9504], ["C", "4e", 0.1601, 0.6228, 0.3832], ["N", "4e", 0.2452, 0.1464, 0.425], ["N", "4e", 0.2472, 0.7004, 0.3155]], "relaxed_in": "r²SCAN", "starting_structure": "a calculated one from the Materials Project"}, "values": {"sites": {"K": {"Vzz_1e21_V_per_m2": 1.06, "asymmetry": 0.64, "isotope": "39K", "quadrupole_coupling_size_MHz": 1.55, "highest_NQR_line_MHz": 0.826}, "Pd": {"Vzz_1e21_V_per_m2": null}, "C1": {"Vzz_1e21_V_per_m2": -5.67, "asymmetry": 0.02}, "C2": {"Vzz_1e21_V_per_m2": -5.76, "asymmetry": 0.05}, "N1": {"Vzz_1e21_V_per_m2": -7.69, "asymmetry": 0.08, "Vzz_axis": "towards a neighbouring C", "isotope": "14N", "quadrupole_coupling_size_MHz": 3.8, "highest_NQR_line_MHz": 2.92}, "N2": {"Vzz_1e21_V_per_m2": -7.8, "asymmetry": 0.07, "Vzz_axis": "towards a neighbouring C", "isotope": "14N", "quadrupole_coupling_size_MHz": 3.85, "highest_NQR_line_MHz": 2.96}}}, "ground_state": {"method": "r²SCAN", "program": "dft", "energy_above_hull_meV_per_atom": 94, "magnetic_order": "none"}, "notes_on_the_results": {"notes": ["In 10²¹ V/m², Vzz comes out as +11.7 (asymmetry 0.03) at Pd. That isn't given as a value, since it's what is left of large parts that cancel, on which our codes have disagreed.", "By Löwdin's projections, N1's p orbital along the axis of Vzz holds 1.49 electrons, and the two across it 1.18 each on average; N2's p orbital along the axis of Vzz holds 1.49 electrons, and the two across it 1.18 each on average. These counts move charge from anions to cations, so they compare only between sites with like neighbours, and to about 0.03 electron. In our tests such counts followed large changes of a gradient, but not always those of about 10%."]}, "run_times": {"this_property": ["r²SCAN single point with electric field gradients (22 atoms, 84 k-points): 13 s on 16 vCPUs (AMD EPYC).", "r²SCAN single point (22 atoms, 84 k-points): 14 s on 16 vCPUs (AMD EPYC).", "Together these used 7.2 vCPU-minutes."]}}